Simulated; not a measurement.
{"formula": "Pd7In", "space_group": "I4/mmm", "property": "relaxed structure and formation energy", "method": {"name": "r²SCAN", "program": "dft", "known_error": "On alloys and other crystals with few anions or none in our tests, it missed measured formation enthalpies by 0.05 eV per atom and volumes by 1.5% on average. Its competing phases and elements may have used one too. Put on one zero, their energies agreed within 0.13 meV per atom in nine of ten, but about one magnetic run in fifty ended in another state."}, "notes": ["A learned potential took the relaxation's first steps, and DFT finished it. No distortion of lower symmetry was looked for, except any that an order of spins or orbitals brings, so the crystal may be unstable against one.", "The hull is built from a list of measured and predicted phases of these elements, in the same method. Most of those were relaxed by a learned potential and then loosely by DFT, which in a few left the potential's cell as it was.", "In our tests the cohesive energies of 22 transition metals missed by 0.4 eV per atom on average, and a compound carries its elements' errors in proportion.", "The states at the Fermi level are averaged over about 0.1 eV.", "A label such as Pd1 counts that element's sites, in the structure's order.", "The formation energy is relative to fcc Pd (ferromagnetic in r²SCAN, unlike the real metal; the moments lower it by about 10 meV per atom) and tetragonal In.", "Our list of phases has no other structure of this formula, so none was compared."], "structure": {"cell": {"a": 3.944, "c": 15.863}, "sites": [["Pd", "2a", 0, 0, 0], ["Pd", "4e", 0, 0, 0.2495], ["Pd", "8g", 0, 0.5, 0.1263], ["In", "2b", 0, 0, 0.5]], "relaxed_in": "r²SCAN", "before_relaxation": {"source": "a calculated one from the Alexandria database", "space_group": "I4/mmm", "cell": {"a": 3.986, "c": 16.011}, "sites": [["Pd", "2a", 0, 0, 0], ["Pd", "4e", 0, 0, 0.2495], ["Pd", "8g", 0, 0.5, 0.1264], ["In", "2b", 0, 0, 0.5]]}}, "values": {"formation_energy_eV_per_atom": -0.251, "energy_above_hull_meV_per_atom": 9, "cohesive_energy_eV_per_atom": 4.14, "band_gap_eV": 0.0, "states_at_fermi_level_per_eV_per_atom": 1.21, "unenhanced_sommerfeld_coefficient_mJ_per_K2_per_mol_of_atoms": 2.86, "density_g_per_cm3": 11.57, "volume_Å3_per_atom": 15.42, "magnetic_order": "none", "dimensions_of_bonding": 3, "is_polar": false, "nearest_neighbours_Å": {"Pd–Pd": 2.78, "Pd–In": 2.79}, "neighbours": {"Pd1": "4 In at 2.79 Å and 8 Pd at 2.81 Å [cuboctahedron]", "Pd2": "12 Pd (4 at 2.78 and 8 at 2.79 Å) [cuboctahedron]", "Pd3": "10 Pd (2 at 2.78, 6 at 2.79 and 2 at 2.81 Å) and 2 In at 2.81 Å [cuboctahedron]", "In": "12 Pd (4 at 2.79 and 8 at 2.81 Å) [cuboctahedron]"}, "shortest_distances_of_other_pairs_Å": {"In–In": 3.94}, "lowest_mixture_of_other_formulas": [{"formula": "Pd8In", "space_group": "I4/mmm", "share_of_atoms": 0.844, "formation_energy_eV_per_atom": -0.231, "structure_is_from": "Alexandria"}, {"formula": "Pd4In", "space_group": "I4/m", "share_of_atoms": 0.156, "formation_energy_eV_per_atom": -0.414, "structure_is_from": "our own calculations"}], "energy_above_that_mixture_meV_per_atom": 9}, "notes_on_the_results": {"notes": ["The relaxed crystal is itself among the listed phases, one from Alexandria.", "No lower state came from starting with parallel or opposed spins. The first, coarse run had moments, which died in the relaxation."]}, "run_times": {"relaxation_and_ground_state": ["The learned potential PET-MAD, first guess at the structure, which DFT may not use (8 atoms): 14 s on 4 vCPUs (AMD EPYC).", "r²SCAN single point, 12 runs (8 atoms): from 6 s (243 k-points, light settings) to 62 s (243 k-points, spin-polarised, light settings) on 4 vCPUs, summing to 4.1 min.", "r²SCAN relaxation, 2 runs (8 atoms, 400 k-points, spin-polarised, 5 steps): 11 to 14 s each on 16 vCPUs (AMD EPYC).", "r²SCAN single point with band energies (8 atoms, 400 k-points, bands at 172 k-points): 20 s on 4 vCPUs (AMD EPYC).", "Together these used 25 vCPU-minutes."]}}